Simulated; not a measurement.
{"formula": "Cs2KCr2Cl7", "space_group": "I4/mmm", "property": "band gap", "method": {"name": "HSE06, without phonons or spin–orbit coupling", "program": "dft", "known_error": "In our tests on 44 magnetic insulators of 3d metals, HSE06 missed the measured gap, mostly an edge of absorption, by 0.7 eV on average, and was usually too wide."}, "notes": ["The least direct gap is taken within one spin.", "HSE06 can hold up moments and open a false gap in a compound that is really a metal, as many with one d electron or a mixed valence are.", "Coordinates of k are in the reciprocal axes of the conventional cell.", "The remaining notes are on the crystal's structure and ground state.", "r²SCAN+U+rVV10 can choose the wrong magnetic order, or give one to a crystal that really has none."], "caution": "Some of these results are doubtful; see the notes after them.", "values": {"band_gap_eV": 0.43, "gap_type": "indirect", "valence_top_at": "zone-boundary point k = (0.5, 0.5, 0)", "conduction_bottom_at": "Γ", "least_direct_gap_eV": 1.03, "least_direct_gap_at": "zone-boundary point k = (0.5, 0.5, 0)", "sizes_of_the_largest_moments_within_atomic_spheres_μB": {"Cr": 3.5}}, "structure": {"cell": {"a": 4.987, "c": 26.446}, "sites": [["Cs", "4e", 0, 0, 0.1819], ["K", "2a", 0, 0, 0], ["Cr", "4e", 0, 0, 0.4072], ["Cl", "2b", 0, 0, 0.5], ["Cl", "4e", 0, 0, 0.3131], ["Cl", "8g", 0, 0.5, 0.0893]], "relaxed_in": "r²SCAN+U+rVV10 (U = 1 eV on Cr)", "starting_structure": "a calculated one from the Alexandria database"}, "ground_state": {"method": "r²SCAN+U+rVV10", "program": "dft", "energy_above_hull_meV_per_atom": 32, "band_gap_eV": 0.0, "magnetic_order": "ferromagnetic", "kind_of_order_is_decided_in_this_method": false}, "notes_on_the_results": {"notes": ["Those differ slightly, which adds to the error of any difference between the runs, and can by itself fail a check.", "Both edges belong to the majority spin.", "The remaining notes are on the crystal's structure and ground state.", "The magnetic order is undecided, since the lowest states are too close to rank with confidence.", "The Cr ions lie on a symmetry axis and, by a rough count from the net moment, may have their d level partly filled, and no run started from a Jahn–Teller distortion that alternates from ion to ion. So r²SCAN+U+rVV10 could have missed a gap that needs such a distortion, or an order of the orbitals or charges.", "The crystal comes out as a metal with its U, which suits insulators: a U favours moments, and an order of charges or orbitals that would open a gap can be missed."]}, "run_times": {"this_property": ["HSE06 single point with band energies, 2 runs (12 atoms, 49 k-points, spin-polarised): 70 s (bands at 4 k-points) and 79 s (bands at 6 k-points) on 16 vCPUs (Intel Xeon).", "HSE06 single point with band energies (12 atoms, 49 k-points, bands at 6 k-points, spin-polarised): 54 s on 32 vCPUs (Intel Xeon).", "PBEsol+U single point, 3 runs (12 atoms, 9 k-points, spin-polarised): 7 to 9 s each on 4 vCPUs (Intel Xeon), summing to 24 s.", "PBEsol+U search for the lowest filling of the orbitals (12 atoms, 9 k-points, spin-polarised, light settings): 53 s on 4 vCPUs (Intel Xeon).", "PBEsol+U single point, 3 runs (12 atoms, 9 k-points, spin-polarised): 5 to 18 s each on 4 vCPUs (Intel Xeon), summing to 30 s.", "Together these used 76 vCPU-minutes."]}}